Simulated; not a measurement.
{"formula": "V4Ni2C", "space_group": "Fd-3m", "property": "magnetic ground state among collinear orders", "method": {"name": "r²SCAN", "program": "dft", "known_error": "On metals of V to Ni other than oxides and halides in our tests, it told rightly whether a magnet has a net moment or is an antiferromagnet in 82 of 96, made strong magnets' net moments 14% too large on average, and gave moments to 13 of 22 that have no magnetic order. Its competing phases and elements may have used any of our builds. Put on one zero, their energies agreed within 0.13 meV per atom in nine of ten, but about one magnetic run in fifty ended in another state."}, "notes": ["The moments are spins alone, and a site's is that within a sphere whose radius is about 0.4 of its atom's shortest bond.", "A label such as V2 counts that element's sites, in the structure's order.", "Plain r²SCAN's moments in the antiferromagnetic metals that we tested were about right where the measured ones are large, but 1 to 2 μB too high where those are about 2 μB or less. Plain r²SCAN also gives moments, small or large, to many metals that have no magnetic order."], "caution": "Some of these results are doubtful; see the notes after them.", "structure": {"origin_choice": 2, "cell": {"a": 10.866}, "sites": [["V", "16c", 0, 0, 0], ["V", "48f", 0.4413, 0.125, 0.125], ["Ni", "32e", 0.2077, 0.2077, 0.2077], ["C", "16d", 0.5, 0.5, 0.5]], "relaxed_in": "r²SCAN", "starting_structure": "a calculated one from the Alexandria database"}, "values": {"magnetic_order": "antiferromagnetic", "kind_of_order_is_decided_in_this_method": false, "net_moment_μB_per_formula_unit": 0.0, "site_moments_μB": {"V2": [0.63, -0.63, 0.58, -0.58], "Ni": [0.46, -0.46, 0.16, -0.16]}, "list_of_orders": [{"order": "the ground state's order (spins opposed in 1/4 of the Ni–V2 pairs at 2.56 Å, half of the Ni–Ni pairs at 2.57 Å and half of the V2–V2 pairs at 2.83 Å)", "energy_meV_per_magnetic_atom": -15.0}, {"order": "spins opposed in 1/3 of the Ni–V2 pairs at 2.56 Å, 2/3 of the Ni–Ni pairs at 2.57 Å and 2/3 of the V2–V2 pairs at 2.83 Å", "energy_meV_per_magnetic_atom": -13.3}, {"order": "spins opposed in 2/9 of the Ni–V2 pairs at 2.56 Å, 4/7 of the Ni–Ni pairs at 2.57 Å and half of the V2–V2 pairs at 2.83 Å (0.2 to 0.4 μB on only 3/4 of the Ni)", "energy_meV_per_magnetic_atom": -11.5}, {"order": "parallel spins (0.4 μB on only 3/4 of the V and 0.3 μB on Ni)", "energy_meV_per_magnetic_atom": 0}]}, "ground_state": {"method": "r²SCAN", "program": "dft", "energy_above_hull_meV_per_atom": 0}, "notes_on_the_results": {"notes": ["By their coarse meshes of k-points, the list's energies can be several meV off.", "The magnetic order is undecided, since the lowest states are too close to rank with confidence. One of them has a net moment of 0.5 μB per formula unit, and the values are for another. Spins are parallel out to 2.58 Å, and opposed in half of the V2–V2 pairs at 2.82 Å and in none of the Ni–V2 pairs at 2.84 Å. That leaves out the Ni atoms with smaller moments.", "This is the lowest state found from 81 collinear starts. The list's distances and energies, per magnetic atom, are from rougher runs with fewer k-points, on the structure relaxed from parallel spins. With the two compared states relaxed and with the full k-points, this state lies 18.0 meV per magnetic atom below parallel spins. The list leaves out further states, from −10.8 up. The atoms that count as magnetic here are 3/4 of the V and 1/4 of the Ni.", "In its magnetic order, a distortion shifts atoms by up to 0.04 Å, which is averaged out in the structure that is given."]}}